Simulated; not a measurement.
{"formula": "Mn4GeC2As", "space_group": "P-6m2", "property": "magnetocrystalline anisotropy and orbital moments", "method": {"name": "r²SCAN with spin–orbit coupling, in the projected form, by second variation, summed by tetrahedra", "program": "dft", "known_error": "On 20 ferromagnetic metals in our tests, given their measured structures and orders, it had the measured easy direction for 16 and the anisotropy constant within a factor of two for 10, but another order can reverse its sign. r²SCAN has no unique form for spins that can tilt. On 60 random magnets with small cells, in the DFT code but with smearing, older PAW data and coarser k-meshes, the spin–orbit part in its multicollinear form, which we trust less, differed from the projected form's by a median of 21%, and had the other sign for 6. In the projected form, second variation came within 10% of self-consistent runs for 56 of the 58 of those that had both."}, "notes": ["The anisotropy is for 0 K, and includes the dipolar energy. We haven't tested the orbital moments against measurements.", "The remaining notes are on the crystal's structure and ground state.", "r²SCAN can give a metal moments that are too large, or that the real one lacks, and can choose the wrong order."], "structure": {"cell": {"a": 3.029, "c": 11.51}, "sites": [["Mn", "2g", 0, 0, 0.3417], ["Mn", "2h", "1/3", "2/3", 0.1653], ["Ge", "1a", 0, 0, 0], ["C", "2i", "2/3", "1/3", 0.2523], ["As", "1d", "1/3", "2/3", 0.5]], "relaxed_in": "r²SCAN", "starting_structure": "a calculated one from the Open Quantum Materials Database"}, "values": {"anisotropy_constant_MJ_per_m3": -0.46, "anisotropy_energy_meV_per_magnetic_atom": -0.065, "easy_plane_at_right_angles_to": "c", "direction_is_clear_of_the_k_point_error": true, "orbital_moments_μB": {"spins along c": {"Mn1": 0.009, "Mn2": 0.004}, "spins along a": {"Mn1": 0.009, "Mn2": 0.01}}}, "ground_state": {"method": "r²SCAN", "program": "dft", "energy_above_hull_meV_per_atom": 173, "magnetic_order": "antiferromagnetic"}, "notes_on_the_results": {"notes": ["In the calculated order, spins are opposed in all of the Mn1–Mn2 pairs at 2.68 Å and in none of the Mn1–Mn1 pairs at 3.03 Å. An element's sites are numbered as they come in the structure. The real crystal's pattern can be another.", "Spin–orbit coupling is added to the collinear state by second variation. In r²SCAN the spin moments within atomic spheres are Mn1 ±2.24, Mn2 ±2.24 μB.", "The spins lie in the plane at right angles to c. Along c they cost 0.065 meV per magnetic atom more, so K = −0.46 MJ/m³, to within about 0.03 from the k-points and how they are summed.", "In meV per magnetic atom, the energy along a less that along c is made of +0.017 from spin–orbit coupling in second variation with smearing, +0.003 from removing the smearing and −0.085 from the dipolar fields between the atoms (without a sample's shape). Half the change in each element's spin–orbit energy is Mn −0.011, Ge +0.014, C +0.000, As +0.012. That splits what two elements cause together equally between them, and would add up to the first part if second order were exact.", "Orbital moments are means over a site's atoms, projected on orthogonalised (Löwdin) atomic orbitals, in second variation, and positive where parallel to the atom's spin.", "The dipolar part is summed over the spin density of the run without spin–orbit coupling. It leaves out each atom's field on itself, taking an atom to be all the points that lie nearest to it. With touching spheres as the atoms, it would be −0.084 meV per magnetic atom, in place of −0.085.", "In its projected form, r²SCAN sees the spin density only along the direction that is being tested, so a tilt of the spins away from that direction has no exchange field.", "The finest k-mesh has 4,608 points. The directions' energies are summed on it by tetrahedra, which have no smearing but converge more slowly with the k-mesh. The density, the spin and orbital moments and the elements' shares have a Gaussian smearing of 0.1 eV. The PAW data and the cutoff, of 528 eV, are the defaults of the DFT code."]}, "run_times": {"this_property": ["r²SCAN single point (8 atoms, 576 k-points, spin-polarised): 21 s on 4 vCPUs (Intel Xeon).", "NumPy and SciPy, dipolar sum over the spin density: 3 s on 4 vCPUs (Intel Xeon).", "r²SCAN single point with force-theorem magnetic anisotropy, continued from the converged state (8 atoms, 576 k-points, 4,608-point k-mesh for the non-self-consistent bands, spin-polarised): 4.0 min on 4 vCPUs (Intel Xeon).", "Together these used 18 vCPU-minutes."]}}